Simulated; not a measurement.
{"formula": "CuGaSe2", "space_group": "I-42d", "property": "point defect", "of": {"defect": "interstitial Cu"}, "method": {"name": "HSE06 supercell at one k-point, with the atoms relaxed from where r²SCAN left them after a search in PBEsol, and corrected for its size, with r²SCAN's changes of energy in a larger supercell of 128 atoms", "program": "VASP 6.6.1, with our DFT code for the band gap and the permittivities, and pydefect 0.10.1 for the correction", "known_error": "This sort of defect wasn't checked systematically, but donors' levels deeper than 0.1 eV were 0.3 eV from measured ones on average, and anion vacancies' 0.5 eV; those tests had no larger supercell and no relaxation in the hybrid."}, "notes": ["Charges from +3 to −1 were calculated, in a supercell of 48 atoms whose images lie 10.5 Å apart. There, at one mean-value k-point, away from Γ, VASP relaxed 15 defect structures with PBEsol, and then, with r²SCAN, the best at each charge that the defect held. A relaxation stops, often at its first step in the second functional, once it is predicted to gain under 4 meV more in the first or 8 meV in the second, and that gain is counted. One that runs out of steps may have up to 50 meV left. The size correction (after Kumagai and Oba) uses a static permittivity of 11.7 to 12.5 by axis.", "Where Cu has a partly filled d or f shell, its levels are less sure, since its starting structures and spins are r²SCAN's, and a hybrid too can misplace such a shell.", "Only its likeliest places were calculated, so a lower one may have been missed. Only the nearest neighbours are listed, so longer bonds may be left out.", "A shallow level's depth isn't the hybrid's own, since the model takes its mass and permittivity from the study in r²SCAN.", "The remaining notes are on the crystal's structure and ground state.", "r²SCAN puts Cu's and Ag's filled d levels too high, so such a compound's gap is typically 0.6 to 1.1 eV too narrow, and can close."], "structure": {"cell": {"a": 5.608, "c": 11.099}, "sites": [["Cu", "4a", 0, 0, 0], ["Ga", "4b", 0, 0, 0.5], ["Se", "8d", 0.2464, 0.25, 0.125]], "relaxed_in": "r²SCAN", "starting_structure": "a measured one from the Crystallography Open Database"}, "values": {"host_band_gap_eV": 1.42, "stable_charges": [1, 0], "transition_levels": [{"charges": "+1/0", "above_valence_band_eV": 1.41, "below_conduction_band_eV": 0.01, "kind": "shallow donor"}]}, "ground_state": {"method": "r²SCAN", "program": "our DFT code", "energy_above_hull_meV_per_atom": 0, "magnetic_order": "none"}, "notes_on_the_results": {"notes": ["VASP then relaxed the perfect cell and four of the defect's structures in HSE06, on the same lattice. The perfect cell's atoms moved by up to 0.03 Å, which gained 0.07 eV, and the defect's structures were given the same moves beforehand. The valence-band top is the perfect cell's highest level, moved by r²SCAN's step from its k-point to the true top. The gap of 1.42 eV is HSE06's by our DFT code on r²SCAN's structure, plus the 0.07 eV by which relaxing widened it at the cell's k-point.", "With r²SCAN, VASP also relaxed the states that are stable or nearly so in a larger supercell, of 128 atoms whose images lie 15.8 Å apart, and corrected them likewise. That changed their energies by +0.01 eV at +1. HSE06 wasn't run in that cell, and its energies at those charges are given the same changes.", "As the Fermi level rises through the gap, the defect's charge goes from +1 to 0. (+1/0) is shallow: no deeper state of its electron was found, and a hydrogen-like model with a calculated band mass of 0.1 free-electron masses binds it by roughly 0.01 eV. No negative state was found to be stable in the gap (though the crossing (+1/−1) lies only 0.40 eV inside the conduction band).", "Counting from the valence-band top, the study from r²SCAN's energies, in HSE06's gap of 1.35 eV on r²SCAN's structure, has (+1/0) shallow, about 0.01 eV from the conduction-band bottom by a hydrogen-like model.", "At a charge of +1, it has 4 Se at 2.47 to 2.52 Å, 3 Cu at 2.69 Å and 3 Ga at 2.88 to 2.95 Å.", "The defect's own relaxation in HSE06 gained 0.02 eV at +1, 0.02 eV at 0 and 0.03 eV at −1."]}, "run_times": {"this_property": ["Our DFT code, r²SCAN single point (8 atoms, 75 k-points): 12 s on 4 vCPUs (Intel Xeon).", "Our DFT code, HSE06 single point with band energies (8 atoms, 5×5×5 k-mesh, bands at 1 k-point): 2.5 min on 16 vCPUs (Intel Xeon).", "Our DFT code, r²SCAN single point with band energies (8 atoms, 5×5×5 k-mesh, bands at 4 k-points): 17 s on 4 vCPUs (Intel Xeon).", "Our DFT code, r²SCAN DFPT Γ-point phonons, permittivity and Born charges with their ground state (8 atoms, 245 k-points, 245-point k-mesh for the density and further k-points of its own for the field's response): 2.4 min on 16 vCPUs (Intel Xeon).", "pydefect, finite-size charge corrections, 22 runs: 1 to 3 s each on 4 vCPUs (AMD EPYC), summing to 50 s.", "Its runs, timed or not, include those on the perfect crystal, and the semilocal search for the defect's structures."]}}